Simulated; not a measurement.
{"material": "amorphous Si₃₅N₃₃H₂₁C₁₁ at 2.278 g/cm³", "nominal_atomic_percent": {"C": 11.0, "H": 21.0, "N": 33.0, "Si": 35.0}, "how_its_cells_were_made": "Learned potentials (NEPs) cooled 6 melts of about 118 atoms (starting temperature 3700 to 4000 K) at 8 to 8.8 K/ps, at the stated density. Of several coolings of each, the amorphous one of lowest energy was annealed by the learned potential PET-MAD. The amorphous ones were 2 from NEP89 and 4 from the NEP fitted to PBEsol. VASP, in r²SCAN+rVV10 without spin, then relaxed each glass's atoms at 0 K. Springs hindered gas molecules from forming while it was hot. The density is an input. So fast a quench leaves far more dangling bonds than a real film has, and the composition may really crystallise or unmix.", "cell": "Number 5 of 6. One cell's values scatter about the glass's.", "atoms_in_the_cell": {"C": 13, "H": 25, "N": 39, "Si": 41}, "structure": {"method": "A learned potential's quench, last relaxed in r²SCAN+rVV10 by our DFT code.", "cubic_cell_side_angstrom": 11.106, "positions_angstrom": {"C": [[4.3, 10.67, 10.1], [2.75, 7.82, 9.65], [6.58, 4.53, 10.14], [4.36, 7.64, 3.27], [10.83, 4.14, 1.95], [1.97, 1.71, 6.73], [2.18, 7.39, 5.45], [1.83, 1.35, 1.62], [10.88, 2.7, 10.69], [2.28, 10.24, 4.34], [0.16, 5.14, 0.86], [8.96, 10.28, 4.82], [10.14, 0.02, 0.21]], "H": [[6.96, 3.59, 7.26], [9.98, 3.56, 1.58], [6.66, 6.65, 8.45], [4.84, 8.52, 3.72], [2.16, 4.06, 1.89], [7.43, 9.66, 10.42], [3.4, 8.05, 2.9], [10.65, 8.19, 6.06], [9.2, 6.66, 10.88], [3.31, 9.91, 4.19], [8.47, 0.11, 5.18], [0.51, 8.05, 3.45], [6.68, 1.02, 6.29], [1.65, 1.32, 8.99], [6.74, 7.24, 4.29], [4.7, 3.07, 8.69], [4.85, 8.76, 8.25], [5.39, 10.64, 9.92], [8.47, 1.86, 5.21], [10.09, 10.9, 7.43], [6.75, 5.24, 4.07], [6.68, 9.08, 7.13], [9.03, 4.97, 6.7], [10.41, 4.06, 8.67], [9.79, 11.0, 10.28]], "N": [[1.98, 4.9, 6.72], [4.14, 3.3, 5.63], [7.29, 0.06, 1.5], [4.3, 5.56, 8.72], [11.0, 0.62, 4.99], [7.49, 7.85, 4.0], [6.22, 10.58, 4.13], [0.22, 8.96, 6.07], [9.33, 1.43, 2.75], [4.45, 6.08, 6.11], [4.56, 0.35, 2.02], [5.93, 4.67, 4.23], [8.61, 8.84, 1.52], [9.51, 6.47, 2.42], [2.56, 9.78, 7.47], [0.29, 4.41, 8.69], [4.58, 2.26, 0.07], [2.55, 9.58, 1.25], [5.55, 9.06, 1.09], [0.07, 8.17, 0.64], [2.0, 1.17, 9.94], [6.81, 6.69, 1.61], [11.08, 10.26, 2.58], [2.34, 5.04, 10.61], [2.71, 5.24, 4.06], [4.26, 0.47, 6.17], [4.09, 2.96, 2.88], [4.66, 6.33, 0.44], [6.3, 4.36, 7.18], [10.88, 3.15, 6.26], [6.47, 9.46, 6.22], [7.98, 2.21, 0.07], [6.27, 3.99, 1.51], [10.91, 5.49, 4.79], [8.98, 4.0, 4.14], [2.22, 7.24, 8.3], [1.57, 2.8, 4.07], [4.25, 2.2, 8.42], [6.69, 2.07, 3.32]], "Si": [[3.77, 1.84, 1.6], [8.7, 1.03, 1.1], [4.22, 10.18, 0.85], [6.21, 5.41, 0.56], [1.83, 8.31, 7.01], [5.74, 3.47, 3.0], [3.65, 9.35, 8.91], [3.14, 3.54, 4.2], [1.02, 3.61, 7.36], [10.08, 0.11, 3.61], [3.24, 5.94, 7.43], [8.12, 7.44, 2.43], [1.46, 5.66, 5.23], [5.26, 7.45, 1.63], [1.27, 8.67, 4.54], [1.14, 2.93, 2.39], [0.79, 2.03, 5.4], [6.18, 0.48, 2.75], [10.33, 10.5, 6.02], [3.76, 1.36, 9.88], [9.85, 4.36, 5.64], [1.7, 10.73, 2.48], [5.3, 4.58, 5.84], [3.68, 6.59, 4.64], [0.71, 4.25, 10.37], [3.62, 6.14, 10.18], [7.2, 9.62, 0.78], [5.82, 11.02, 5.79], [2.63, 11.04, 6.22], [6.34, 3.04, 0.04], [1.9, 5.7, 1.05], [7.36, 9.38, 4.74], [0.69, 1.25, 0.02], [9.16, 2.9, 9.99], [10.06, 5.1, 3.29], [6.06, 5.3, 8.63], [10.23, 9.55, 1.19], [8.33, 2.39, 3.84], [3.78, 2.06, 6.77], [10.24, 6.66, 0.82], [1.81, 8.18, 0.39]]}}, "density": {"method": "It's an input.", "g_per_cm3": 2.28}, "pressure": {"method": "The static pressure at that density, in r²SCAN+rVV10 by our DFT code.", "known_error": "It was within 1.5 GPa of VASP's in 19 films. It depends on the quench, and isn't a prediction of a deposited film's stress.", "gpa": -3.0}, "thermal_conductivity": {"method": "Calculated by the harmonic theory of Allen and Feldman, in r²SCAN+rVV10 without spin, by our plane-wave PAW DFT code. That relaxed the cell's atoms again at its volume, to 0.003 eV/Å, and found its force constants by perturbation theory, at 500 eV and the k-point (¼, ¼, ¼). They were interpolated to 4×4×4 wavevectors. The long-ranged forces of the Born charges are left out in this cell, where the filled and empty levels at that k-point, which may be a defect's, lie within 0.5 eV, and the levels there are smeared by 0.05 eV. A mode's diffusivity sums its couplings to the others by the heat flux, and we gave that sum's delta function a Gaussian's standard deviation of 1.8 meV, which is four spacings of the lower half of the modes. The modes have Bose–Einstein statistics, and the structure is frozen at every temperature. Anharmonicity, the long free paths of sound waves, any electrons' heat and a film's interfaces are left out.", "known_error": "It failed its check, and can read far too low. For 17 films of silicon nitride, silicon and carbon at room temperature, it gave a median 0.7 of the measured value, and 0.4 to 1.0 for eight in ten. It told them apart no better than one constant does. Hydrogenated silicon came out at a third of the measured value, and a bulk diamond-like carbon at under a tenth. Three carbon films read 0.8 to 1.5 at room temperature, and 0.4 to 0.9 at 100 K.", "cautions": ["Some of these results are doubtful; see the notes after them."], "at_300_k_w_per_m_k": 0.917, "along_x_y_and_z_at_300_k_w_per_m_k": [0.893, 1.01, 0.846], "by_temperature_w_per_m_k": {"100 K": 0.374, "150 K": 0.577, "200 K": 0.727, "250 K": 0.836, "300 K": 0.917, "400 K": 1.02, "500 K": 1.08, "600 K": 1.12}, "notes_on_the_results": {"cautions": ["In this cell, halving or doubling the Gaussian changes the value at 100 K by 12%."]}}, "run_times": ["r²SCAN+rVV10 relaxation, perturbation theory and Allen–Feldman sums in our DFT code (118 atoms): 709 s on 16 vCPUs (AMD EPYC)."]}